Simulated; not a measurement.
{"formula": "La3Zn9Al2", "space_group": "Immm", "property": "Bader charges", "method": {"name": "r²SCAN, with Bader's analysis of the density", "program": "our DFT code", "known_error": "In our tests on over 100 crystals, our DFT code's and VASP's mean charges of an element differed by 0.01 e in the median, and by about 0.3 e at most, in perchlorates, where our DFT code's match a calculation with all the electrons."}, "notes": ["Sites are numbered by element in the order of the structure's list, and are given only where an element's atoms differ by 0.05 e or more.", "A Bader charge is not an oxidation state: in a salt it's usually smaller, and in an alloy it also counts how the atoms share the space.", "Our own script averages the atoms' charges, and gives any maximum of the density on a bond between two like atoms of a non-metal or metalloid to those atoms.", "Electrons between the atoms, as in an electride, count as an atom's unless the density has a maximum there."], "values": {"mean_charges_e": {"La": 1.36, "Zn": -0.54, "Al": 0.41}, "charges_of_unlike_sites_e": {"La1": 1.42, "La2": 1.33, "Zn1": -0.6, "Zn2": -0.45, "Zn3": -0.62}, "mean_basin_volumes_Å3": {"La": 22.5, "Zn": 19.2, "Al": 16.6}}, "structure": {"cell": {"a": 4.524, "b": 8.783, "c": 13.745}, "sites": [["La", "2a", 0, 0, 0], ["La", "4i", 0, 0, 0.287], ["Zn", "2d", 0.5, 0, 0.5], ["Zn", "8l", 0, 0.2861, 0.1397], ["Zn", "8l", 0, 0.3575, 0.3487], ["Al", "4h", 0, 0.1767, 0.5]], "relaxed_in": "r²SCAN", "starting_structure": "a calculated one from the Alexandria database"}, "ground_state": {"method": "r²SCAN", "program": "our DFT code", "energy_above_hull_meV_per_atom": 56, "magnetic_order": "none"}, "run_times": {"this_property": ["Our DFT code, r²SCAN single point with Bader charges (14 atoms, 324 k-points): 24 s on 16 vCPUs (Intel Xeon)."]}}